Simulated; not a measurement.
{"formula": "KTaO3", "space_group": "Pm-3m", "property": "sound speeds, the Debye temperature, and rough estimates of the thermal conductivity", "method": {"name": "Christoffel's equation for sound, starting from the crystal as relaxed in BEEF-vdW", "program": "VASP 6.6.1", "run_in": "BEEF-vdW", "by_quantity": ["Debye temperature, longitudinal speed of sound, transverse speed of sound: BEEF-vdW, from the elastic constants"], "in_general": "The elastic constants, from strained cells in the ground state's own method, give the speeds and the Debye temperature. Cahill's model gives the conductivity of a glass, and Slack's formula a rough one for the crystal, with no scattering calculated and the anharmonicity guessed from Poisson's ratio. In our test on 51 measured crystals, with r²SCAN's elastic constants, Slack's was typically off by a factor of 2.6, either way. The ground state's own program gives the stresses. Our own scripts fit the elastic constants to them, and apply the published formulas."}, "structure": {"cell": {"a": 4.034}, "sites": [["K", "1a", 0, 0, 0], ["Ta", "1b", 0.5, 0.5, 0.5], ["O", "3c", 0, 0.5, 0.5]], "relaxed_in": "BEEF-vdW", "starting_structure": "a measured one from the Crystallography Open Database"}, "values": {"longitudinal_sound_speed_of_a_polycrystal_in_km/s": 7.13, "shear_sound_speed_of_a_polycrystal_in_km/s": 4.24, "Debye_mean_of_the_sound_speeds_in_km/s": 4.67, "highest_sound_speed_in_any_direction_in_km/s": 7.68, "lowest_sound_speed_in_any_direction_in_km/s": 3.85, "acoustic_impedance_of_a_polycrystal_in_MRayl": 48.3, "Debye_temperature_from_the_elastic_constants_in_K": 590, "least_lattice_thermal_conductivity_at_300_K_by_Cahill's_model_in_W/(m_K)": 1.26, "lattice_thermal_conductivity_at_300_K_by_Slack's_formula_in_W/(m_K)": 49.7}, "notes_on_the_results": {"notes": ["Sound, from the elastic constants by VASP's BEEF-vdW: in a polycrystal 7.13 km/s lengthwise and 4.24 in shear, from a bulk modulus of 182 GPa, a shear modulus of 122 GPa and a density of 6.78 g/cm³. Its acoustic impedance is 48.3 MRayl.", "The three waves' speeds in km/s are 7.68, 3.85 and 3.85 along a. Over all directions they range from 3.85 to 7.68.", "Debye temperature: 590 K, from a mean speed of 4.67 km/s, which is over the single crystal's directions and weights the slowest waves most.", "Cahill's model gives 1.26 W/(m K) at 300 K for the conductivity that its lattice would have as a glass, which is roughly the least that it could have.", "Slack's formula gives 50 W/(m K) at 300 K, for 5 atoms in the primitive cell and a Grüneisen parameter of 1.39, which is only guessed from Poisson's ratio, 0.23. No scattering of phonons was calculated."]}, "run_times": {"this_calculation": ["The learned potential PET-OMat, finite-difference Hessian to precondition DFT's relaxation, 2 runs (5 atoms): 1 s each on 4 vCPUs (AMD EPYC).", "VASP, BEEF-vdW relaxation in a fixed cell for the elastic constants, 2 runs (5 atoms, 7×7×7 k-mesh, 1 step): 28 to 37 s each on 16 vCPUs (Intel Xeon).", "Together these used 17 vCPU-minutes."]}}